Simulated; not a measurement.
{"formula": "PtS2", "space_group": "P-3m1", "property": "one free layer's structure and bands, and the energy to peel it off the crystal", "method": {"name": "r²SCAN+rVV10, with HSE06 for the gap that is marked so", "program": "dft", "known_error": "In our tests its exfoliation energies lay within the wide scatter of measurements for three crystals and 35% under the one measurement for a fourth, the gaps of 11 monolayers were on average a fifth narrower than tunnelling spectra give on a substrate (which itself narrows them), and the ionisation energies of three dichalcogenides were within 0.15 eV of the usual values on a substrate, so that with the narrow gaps their affinities came out 0.4 to 0.6 eV too large, while wide-gap BN's ionisation energy was 1.5 eV too small. Those tests were all without HSE06."}, "notes": ["The layer's other figures leave out spin–orbit coupling.", "The shortest contact between the crystal's layers is S–S.", "The layer was relaxed with about 14 Å of vacuum between its images, keeping its symmetry, and wasn't tested for distortions or unstable vibrations. Its cell is converged to about 0.3% by its stress, with any steps made between relaxations in fixed cells.", "The space group and the ground state are the bulk crystal's, as are the sizes of the errors in the later notes, though their warnings about the method hold for the layer too."], "caution": "Some of these results are doubtful; see the notes after them.", "structure": {"free_layer": {"layer_group_in_its_standard_setting": "p-3m1", "cell": {"a": 3.523, "b": 3.523, "gamma": 120.0}, "columns": ["element", "x", "y", "height_Å"], "atoms": [["Pt", 0.0, 0.0, 0.0], ["S", 0.3333, 0.6667, -1.246], ["S", 0.6667, 0.3333, 1.246]], "relaxed_in": "r²SCAN+rVV10"}, "bulk_crystal": {"cell": {"a": 3.552, "c": 5.127}, "sites": [["Pt", "1a", 0, 0, 0], ["S", "2d", "1/3", "2/3", 0.2391]], "relaxed_in": "r²SCAN+rVV10", "starting_structure": "a measured one from the Crystallography Open Database"}}, "values": {"exfoliation_energy_meV_per_Å2": 21.6, "exfoliation_energy_meV_per_atom": 79, "layer_band_gap_eV": 2.06, "layer_gap_is_direct": false, "layer_least_direct_gap_eV": 2.19, "layer_valence_top_at": "a point 0.5 of the way from Γ to K", "layer_conduction_bottom_at": "a point 0.5 of the way from Γ to M", "layer_band_gap_hse06_eV": 2.7, "layer_band_gap_with_spin_orbit_eV": 2.01, "layer_ionisation_energy_eV": 6.68, "layer_electron_affinity_eV": 4.63, "layer_magnetic_order": "none", "layer_thickness_between_outermost_nuclei_Å": 2.49, "layer_strain_when_freed_percent": -0.8, "layer_spacing_in_the_crystal_Å": 5.13, "shortest_contact_between_layers_Å": 3.37}, "ground_state": {"method": "r²SCAN+rVV10", "program": "dft", "energy_above_hull_meV_per_atom": 0, "magnetic_order": "none"}, "notes_on_the_results": {"notes": ["Where the edges lie is less sure than the gap, since other valleys may come close.", "In HSE06, by the DFT code, at the same positions and without spin–orbit coupling, the layer's gap is 2.70 eV, indirect by 0.17 eV. The crystal's gap in HSE06 is 1.23 eV.", "In the DFT code's r²SCAN+rVV10, the layer's gap is 2.01 eV with spin–orbit coupling and 2.06 eV without.", "The remaining notes are on the crystal's structure and ground state.", "At its size, the gap in r²SCAN+rVV10 is typically 20 to 40% too narrow, by our tests, and can be under half the real one."]}, "run_times": {"this_property": ["r²SCAN+rVV10 single point, 8 runs (3 atoms): from 4 s (81 k-points, cell with vacuum) to 7 s (648 k-points) on 4 vCPUs, summing to 46 s.", "r²SCAN+rVV10 relaxation in a fixed cell, 3 runs (3 atoms, 81 k-points, cell with vacuum): from 12 s to 27 s (both of those: 4 steps) on 4 vCPUs, summing to 56 s.", "r²SCAN+rVV10 single point with band energies, 8 runs (3 atoms, 49 k-points, cell with vacuum): from 5 s (bands at 22 k-points) to 11 s (bands at 40 k-points) on 4 vCPUs, summing to 53 s.", "HSE06 single point with band energies, 2 runs (3 atoms): 23 s (288 k-points, bands at 3 k-points) and 28 s (98 k-points, bands at 7 k-points, cell with vacuum) on 16 vCPUs (AMD EPYC).", "HSE06 single point (3 atoms, 288 k-points): 8 s on 16 vCPUs (Intel Xeon).", "r²SCAN+rVV10+SOC single point with band energies (3 atoms, 36 k-points, bands at 14 k-points, cell with vacuum): 21 s on 4 vCPUs (Intel Xeon).", "Together these used 27 vCPU-minutes."]}}